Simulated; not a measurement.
{"formula": "C5H7N5O6", "space_group": "P-1", "property": "spin–orbit splittings at the band edges", "method": {"name": "r²SCAN with spin–orbit coupling", "program": "dft", "known_error": "In our tests on 11 semiconductors with no atom heavier than tellurium, r²SCAN's split-off energies were typically 5% under the measured ones (in Carrier and Wei, arXiv:cond-mat/0403409), while its gaps are usually too narrow, and its spin splittings have had only one test against measurement (Sakano et al., arXiv:1205.3005)."}, "notes": ["The bands, and so the gap, were made self-consistent with spin–orbit coupling, with no atom moved.", "The crystal has an inversion, which with time reversal keeps every level twofold, so no band's spins are split.", "Coordinates of k are in the reciprocal axes of the conventional cell.", "The remaining notes are on the crystal's structure and ground state.", "In a crystal of molecules, the gap in r²SCAN+rVV10 was typically 35 to 45% narrower than by G₀W₀ in our tests."], "values": {"r²SCAN_gap_without_the_coupling_eV": 3.38, "r²SCAN_gap_with_the_coupling_eV": 3.38, "valence_top_at": "zone-boundary point k = (0.5, 0.5, 0.5)", "conduction_bottom_at": "zone-boundary point k = (0.5, 0.5, 0.5)", "valence_spin_splitting_meV": 0, "valence_spin_splitting_coefficient_α_eV_Å": 0, "conduction_spin_splitting_meV": 0, "conduction_spin_splitting_coefficient_α_eV_Å": 0}, "structure": {"cell": {"a": 4.855, "b": 7.303, "c": 11.969, "alpha": 81.89, "beta": 79.07, "gamma": 74.49}, "sites": [["C", "2i", 0.0063, 0.219, 0.1571], ["C", "2i", 0.0819, 0.994, 0.2962], ["C", "2i", 0.0904, 0.0531, 0.7682], ["C", "2i", 0.1181, 0.3312, 0.6457], ["C", "2i", 0.1676, 0.8779, 0.3956], ["H", "2i", 0.0092, 0.3476, 0.1013], ["H", "2i", 0.1047, 0.628, 0.4885], ["H", "2i", 0.2582, 0.8946, 0.9206], ["H", "2i", 0.2603, 0.2364, 0.2828], ["H", "2i", 0.3048, 0.2621, 0.7908], ["H", "2i", 0.4622, 0.5999, 0.6563], ["H", "2i", 0.4845, 0.7838, 0.5755], ["O", "2i", 0.2089, 0.4758, 0.6164], ["O", "2i", 0.209, 0.6044, 0.0541], ["O", "2i", 0.3221, 0.9099, 0.4571], ["O", "2i", 0.4503, 0.8218, 0.0348], ["O", "2i", 0.4378, 0.2985, 0.3602], ["O", "2i", 0.5037, 0.4036, 0.8261], ["N", "2i", 0.0557, 0.7187, 0.4167], ["N", "2i", 0.1355, 0.9113, 0.8552], ["N", "2i", 0.1387, 0.1644, 0.2471], ["N", "2i", 0.187, 0.2138, 0.7421], ["N", "2i", 0.3846, 0.6724, 0.087]], "relaxed_in": "r²SCAN+rVV10", "starting_structure": "a measured one from the Crystallography Open Database"}, "ground_state": {"method": "r²SCAN+rVV10", "program": "dft", "energy_above_hull_meV_per_atom": 254, "magnetic_order": "none"}, "notes_on_the_results": {"notes": ["Without the coupling, neither edge is a threefold level that lies clear of the other bands, so no split-off energy is given.", "The remaining notes are on the crystal's structure and ground state.", "Its volume ends 8% smaller than in the measured structure from which it began. The calculation leaves out thermal and zero-point expansion."]}, "run_times": {"this_property": ["r²SCAN single point, 2 runs (46 atoms): 7 s (24 k-points) and 17 s (112 k-points) on 16 vCPUs (AMD EPYC).", "r²SCAN single point with band energies, 3 runs (46 atoms, 24 k-points): from 12 s (bands at 30 k-points) to 17 s (bands at 131 k-points) on 16 vCPUs, summing to 44 s.", "r²SCAN+SOC single point with band energies (46 atoms, 24 k-points, with a search for the band edges over many further k-points): 17 s on 16 vCPUs (AMD EPYC).", "Together these used 23 vCPU-minutes."]}}